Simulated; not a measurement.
{"step": "Me-amd* → CH3NC(CH3)NCH2* + H*", "abbreviations": {"Me-amd": "N,N'-dimethylacetamidinate, C4H9N2"}, "face": "Co(0001)", "about": "Part of a network of reactions for the thermal atomic layer deposition of Co on itself. The slab was cut from the crystal at rev-vdW-DF2's lattice (a = 2.478, c = 4.003 Å), and is 6.0 Å thick, with its lowest 50% of atoms held. It's a magnet in rev-vdW-DF2, with up to 1.7 μB on an atom, and the learned potentials that proposed its structures take no spin. In rev-vdW-DF2's tests of this slab with Cl, CO and an adatom, a finer k-mesh than the energies' moved an energy of adsorption by up to 0.02 eV (1.2%), a wider cell (where the site was the same) by 0.01 eV (0.7%), and more held layers by 0.02 eV (0.9%), where the percentages are of those energies' mean size. r²SCAN+rVV10 makes the clean slab a stronger magnet than rev-vdW-DF2 does (1.80 μB an atom against 1.67), and can stand apart on it: counted from CH₄ and H₂, it puts a C atom 0.67 eV higher, against at most 0.13 on the pure metals without spin.", "method": "Plane-wave PAW DFT in our DFT code. rev-vdW-DF2 made the structures and vibrations, from starts that learned potentials proposed, and r²SCAN+rVV10, optB88-vdW and RPBE are single points on those structures. optB88-vdW is close kin to rev-vdW-DF2, so their agreement shows little, and RPBE has no dispersion, so it binds large fragments too weakly. A star marks what is adsorbed. Each fragment is alone in its cell on a clean face, where a film that grows is crowded and rough. Energies are electronic, with no zero-point energy unless they say so. The slab is Co64, with its lowest 32 atoms held, in a cell of 0.85 nm² by 22.5 Å, with a dipole correction. Its k-mesh is 2×2 shifted for structures and 3×3 shifted for energies, which are extrapolated from a Gaussian smearing of 0.2 eV. Each energy had a search for lower electronic states. rev-vdW-DF2's also tested for a magnet, and the other methods have spin only where it found one. Wavenumbers are with the slab held still, so by the reduced mass the stretch of a bond to one of its atoms is too low, by up to about half where that atom is much the lighter. Reactants and products are each at their lowest found, and apart, from runs that aren't among those timed here. Atoms count as bonded within 1.22 times the sum of their covalent radii plus 0.1 Å, and hollows of different stacking aren't told apart.", "search": "The learned potential PET-MAD began 18 scans and 40 guesses with the bonds half made, and refined the lowest, which it also tried at 24 other places. Another learned potential climbed from 32 copies of the lowest tops. DFT tried 3 of the lowest paths, and a lower one may exist. Moves between sites and conformers are taken to be faster than the step. One calculator jumped between all these structures, which is the likely cause of any warning on its trajectory's energy.", "known_errors": ["Against 15 barriers of small molecules on Ru, Rh, Ir and NiAl, derived from measurements (three are those of functionals that match molecular beams, one of them RPBE), the mean absolute error was 0.41 eV (46% of the mean size) in rev-vdW-DF2, 0.50 (55%) in r²SCAN+rVV10, 0.35 (39%) in optB88-vdW and 0.16 (18%) in RPBE. On average rev-vdW-DF2 put the 7 from the gas 0.56 eV (77%) too low, the 5 splittings on the surface 0.29 eV (31%) too low and the 3 recombinations 0.28 eV (22%) too high. In rev-vdW-DF2, 29 differences between them of over 0.2 eV (0.87 on average) were 58% off, and 86% had the right sign. So rev-vdW-DF2 missed our pass mark (0.2 eV and 25%, with differences under 50% off and 85% right in sign). RPBE met it. Trends between faces are barely tested. No measured case had a halogen, a precursor or a large ligand, or was on Mo or a silicide.", "A random 162 steps were searched again on PET-MAD alone, about three times as hard and from another seed. In rev-vdW-DF2 its top was over 0.1 eV lower (about 14% of a typical barrier) in 24, and that much higher in 11. Only 10 of the lower ones were converged saddles that lead to the products, and those were at most 0.5 eV lower.", "As a test of the program alone, VASP made r²SCAN+rVV10 single points on the same structures for 1099 steps of smaller fragments without spin. Its barriers differed from our DFT code's by a mean 0.004 eV (0.6% of their mean size), and by at most 0.03."], "outcome": "The top is a saddle that was converged on DFT's forces, with a negative curvature along its mode. DFT relaxations from its two sides gave the structures before and after it. Those could stop at 0.05 eV/Å, so either may be a shelf and no true minimum.", "top_above_the_reactants_eV": {"rev-vdW-DF2": 0.61, "r²SCAN+rVV10": 0.75, "optB88-vdW": 0.71, "RPBE": 0.76, "range": "0.15 eV, 21% of their mean size (0.14 eV without RPBE)"}, "reaction_energy_eV": {"rev-vdW-DF2": -0.08, "r²SCAN+rVV10": 0.13, "optB88-vdW": -0.01, "RPBE": 0.08, "range": "0.21 eV, of values near zero (0.21 eV without RPBE)", "signs": "differ"}, "rates": {"about": "By transition-state theory, at kT/h over the highest in free energy of the top and the two sides, with no tunnelling, diffusion or count of equivalent paths. Where two fragments meet, a constant is per site, and is to be multiplied by both coverages. The adsorbate's atoms vibrate harmonically on a rigid slab, with imaginary modes and those under 50 cm⁻¹ raised to that, which understates the entropy of what is loosely bound.", "°C": [200, 300, 400], "forward": {"rev-vdW-DF2_zero_point_change_to_the_top_eV": -0.17, "rev-vdW-DF2_prefactor_over_the_top_at_300_°C_per_s": "5.8e+12", "log10_rate_constant_per_s": {"rev-vdW-DF2": [8.0, 8.9, 9.5], "r²SCAN+rVV10": [6.4, 7.6, 8.4], "optB88-vdW": [6.9, 8.0, 8.8], "RPBE": [6.4, 7.5, 8.4], "range": [1.6, 1.4, 1.1], "range_without_RPBE": [1.6, 1.3, 1.1]}}, "backward": {"rev-vdW-DF2_zero_point_change_to_the_top_eV": -0.02, "rev-vdW-DF2_prefactor_over_the_top_at_300_°C_per_s": "7.4e+12", "log10_rate_constant_per_s": {"rev-vdW-DF2": [5.7, 7.0, 7.9], "r²SCAN+rVV10": [6.3, 7.5, 8.3], "optB88-vdW": [5.3, 6.7, 7.7], "RPBE": [5.7, 7.0, 7.9], "range": [1.0, 0.8, 0.6], "range_without_RPBE": [1.0, 0.8, 0.6]}}}, "in_rev-vdW-DF2": {"apart": {"Me-amd*": "N to 2 Co; N to 1 Co", "CH3NC(CH3)NCH2*": "C to 1 Co; N to 2 Co; N to 1 Co", "H*": "H to 3 Co"}, "along_the_path": {"before": {"eV_against_the_top_on_the_structures_mesh": -0.59, "parting_C1–H3_Å": 1.11, "bonded": "N to 2 Co; N to 1 Co"}, "top": {"eV_against_the_top_on_the_structures_mesh": 0.0, "parting_C1–H3_Å": 1.53, "bonded": "C to 1 Co; H to 1 Co; N to 2 Co; N to 1 Co"}, "after": {"eV_against_the_top_on_the_structures_mesh": -0.47, "parting_C1–H3_Å": 2.39, "bonded": "C to 1 Co; H to 3 Co; N to 2 Co; N to 1 Co"}}, "at_the_top": {"bonds_to_the_slab_Å": {"C1–Co(s)": [2.11], "H3–Co(s)": [1.55], "N5–Co(s)": [2.02, 2.06], "N11–Co(s)": [1.97]}, "own_bonds_Å": {"C1–N5": 1.45, "N5–C6": 1.38, "C6–C7": 1.5, "C6–N11": 1.31, "N11–C12": 1.46}, "bader_charge_e": -0.63, "bader_charges_e": {"C1": 0.18, "N5": -1.11, "C6": 0.99, "C7": 0.02, "N11": -1.13, "C12": 0.33}, "work_function_eV": {"clean": 5.21, "with_it": 3.62}, "d_band_centre_of_the_bonded_atoms_when_clean_eV": -1.39, "moment_of_the_cell_μB": {"clean": 106.89, "with_it": 105.71}, "largest_move_of_a_slab_atom_Å": 0.14, "wavenumbers_cm-1": "974i 56 83 99 124 134 164 214 233 272 298 325 369 487 522 529 630 774 823 947 1000 1018 1074 1097 1115 1137 1177 1298 1350 1378 1408 1413 1424 1441 1444 1522 1785 2899 2903 2944 2958 2960 2979 3003 3064", "structure_Å": "C1 0.00 0.00 2.09; H2 -0.82 -0.63 2.47; H3 -0.51 1.20 1.29; H4 0.25 0.78 2.83; N5 1.17 -0.74 1.65; C6 2.08 -1.22 2.56; C7 1.83 -1.01 4.02; H8 0.78 -1.20 4.26; H9 2.04 0.04 4.29; H10 2.46 -1.65 4.65; N11 3.14 -1.85 2.08; C12 4.14 -2.37 3.00; H13 4.63 -1.57 3.58; H14 4.93 -2.88 2.41; H15 3.72 -3.12 3.69; Co(s) -0.53 0.25 0.06; Co(s) 0.75 -1.90 0.05; Co(s) 2.00 0.22 0.03; Co(s) 3.30 -1.97 0.12"}}, "run_times": ["a search for a fragment's poses with the learned potential PET-MAD (79 atoms): 673 s on 16 vCPUs (Intel Xeon).", "a search for a step's saddles with the learned potential PET-MAD (79 atoms): 854 s on 16 vCPUs (AMD EPYC).", "rev-vdW-DF2 search for a saddle and its ends in our DFT code, with the learned potential PET-MAD choosing the steps, 2 runs (79 atoms): 1,227 to 1,412 s each on 16 vCPUs (Intel Xeon).", "rev-vdW-DF2 relaxation of a slab in our DFT code (64 atoms): 82 s on 16 vCPUs (Intel Xeon).", "rev-vdW-DF2 single point on a slab in our DFT code, with a search for lower electronic states, 3 runs (64 to 79 atoms): 138 to 294 s each on 16 vCPUs (AMD EPYC, Intel Xeon).", "r²SCAN+rVV10 single point on a slab in our DFT code, with a search for lower electronic states, 2 runs (64 to 79 atoms): 241 to 280 s each on 16 vCPUs (AMD EPYC).", "optB88-vdW single point on a slab in our DFT code, with a search for lower electronic states, 2 runs (64 to 79 atoms): 277 to 350 s each on 16 vCPUs (Intel Xeon).", "RPBE single point on a slab in our DFT code, with a search for lower electronic states, 2 runs (64 to 79 atoms): 124 to 153 s each on 16 vCPUs (AMD EPYC).", "searches for saddles and their ends with a learned potential, and not DFT (79 atoms): 25 s on one shared H100.", "rev-vdW-DF2 force constants of an adsorbate by finite differences in our DFT code, 3 runs (79 atoms): 497 to 1,307 s each on 16 vCPUs (AMD EPYC, Intel Xeon)."]}